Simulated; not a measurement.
{"formula": "CuAlS2", "space_group": "I-42d", "property": "relaxed structure and ground state", "method": {"name": "AM05", "program": "VASP 6.6.1", "in_general": "The crystal is relaxed with density functional theory in VASP, a plane-wave PAW code, using AM05, a GGA functional, with spin. DFT starts from a learned potential's guess (PET-MAD or PET-OMat) where that lies near the starting structure, and from the starting structure too where the guess goes far. A few collinear magnetic orders are tried wherever a moment survives, and the relaxation keeps the starting symmetry unless such an order lowers it. All this is at 0 K, for perfectly ordered crystals, without zero-point energy, spin–orbit coupling, a Hubbard U or long-range dispersion forces. VASP gives the energies, forces and stresses, and our own optimiser moves the atoms and the cell, with the stress corrected for the finite cutoff."}, "values": {"volume_Å3_per_atom": 18.16, "density_g_per_cm3": 3.54, "band_gap_eV": 1.81, "least_direct_gap_eV": 1.81, "magnetic_order": "none"}, "structure": {"cell": {"a": 5.266, "c": 10.474}, "sites": [["Cu", "4a", 0, 0, 0], ["Al", "4b", 0, 0, 0.5], ["S", "8d", 0.2524, 0.25, 0.125]], "relaxed_in": "AM05", "starting_structure": "a measured one from the Crystallography Open Database", "before_relaxation": {"space_group": "I-42d", "cell": {"a": 5.334, "c": 10.444}, "sites": [["Cu", "4a", 0, 0, 0], ["Al", "4b", 0, 0, 0.5], ["S", "8d", 0.268, 0.25, 0.125]]}}, "measured": ["Measured at an unlisted temperature: a = 5.334 Å and c = 10.444 Å (Brandt et al., Solid State Communications, 1973; COD 9009930). The relaxed volume is 2.2% smaller. In the measured cell, the relaxed fractional coordinates put every atom within 0.09 Å of its measured place."], "notes_on_the_results": {"notes": ["Relaxed CuAlS₂: space group I-42d, 8 atoms in the primitive cell, 18.16 Å³ per atom, 3.54 g/cm³", "Neighbours: Cu has 4 S at 2.28 Å [CuS₄ tetrahedron]. Al has 4 S at 2.27 Å [AlS₄ tetrahedron]. S has 2 Al at 2.27 Å and 2 Cu at 2.28 Å. The shortest Cu–Cu distance is 3.71 Å, Cu–Al 3.71 Å and Al–Al 3.71 Å.", "Elemental S couldn't be calculated in AM05, so there is no formation energy.", "Magnetism: no moments survive from a start with parallel spins.", "Band gap (AM05): 1.81 eV, direct, at Γ."]}, "run_times": {"this_calculation": ["VASP, AM05 single point, 2 runs (8 atoms): 17 s (32 k-points, spin-polarised, light settings) and 21 s (147 k-points) on 16 vCPUs.", "The learned potential PET-OMat, finite-difference Hessian to precondition DFT's relaxation (8 atoms): 9 s on 4 vCPUs (AMD EPYC).", "VASP, AM05 relaxation (8 atoms, 32 k-points, 3 steps): 30 s on 16 vCPUs (Intel Xeon).", "VASP, AM05 single point with band energies (8 atoms, 75 k-points, bands at 58 k-points): 31 s on 16 vCPUs (AMD EPYC).", "Together these used 27 vCPU-minutes."]}}